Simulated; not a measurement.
{"formula": "Sc4Si3", "space_group": "I-43d", "property": "electric field gradients and quadrupole couplings", "method": {"name": "r²SCAN", "program": "dft", "known_error": "In our tests on 74 crystals, 83 quadrupole couplings of various elements lay typically 10% from the measured ones, and within 25% four times in five, though small ones can be far off."}, "notes": ["The gradients are for atoms at rest. Vzz is the tensor's principal value of largest size. A coupling is the size of eQVzz/h, for the isotope's tabulated quadrupole moment Q (Stone, IAEA, INDC(NDS)-0833, 2021)."], "caution": "Some of these results are doubtful; see the notes after them.", "values": {"sites": {"Sc": {"Vzz_1e21_V_per_m2": -0.35, "asymmetry": 0.0, "Vzz_axis": "along ⟨111⟩", "isotope": "45Sc", "quadrupole_coupling_size_MHz": 1.86, "highest_NQR_line_MHz": 0.399}, "Si": {"Vzz_1e21_V_per_m2": 2.08, "asymmetry": 0.0}}}, "structure": {"cell": {"a": 8.189}, "sites": [["Sc", "16c", 0.0691, 0.0691, 0.0691], ["Si", "12a", 0.375, 0, 0.25]], "relaxed_in": "r²SCAN", "starting_structure": "a calculated one from the Open Quantum Materials Database"}, "ground_state": {"method": "r²SCAN", "program": "dft", "energy_above_hull_meV_per_atom": 63, "magnetic_order": "none"}, "notes_on_the_results": {"notes": ["Among the atoms of Sc, Vzz lies along 4 different directions.", "At Si, a coarser mesh of k-points may change the gradient by up to a quarter, or by 0.04 × 10²¹ V/m² where it is small."]}, "run_times": {"this_property": ["r²SCAN single point with electric field gradients, 2 runs (14 atoms): 14 s (7×7×7 k-mesh) and 18 s (9×9×9 k-mesh) on 4 vCPUs (AMD EPYC)."]}}